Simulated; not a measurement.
{"formula": "Y2Zr2O7", "space_group": "Fd-3m", "property": "refractive index and optical absorption", "method": {"name": "r²SCAN by independent particles, moved to HSE06's gap, without excitons, local fields, phonons or spin–orbit coupling", "program": "dft", "known_error": "In our tests on 54 crystals with direct gaps over 1.2 eV, it missed the refractive index measured below the gap by 3% on average, while Abbe numbers were about a quarter too high, and absorption near the edge was often only half the measured."}, "notes": ["The remaining notes are on the crystal's structure and ground state.", "The gap in r²SCAN is typically 20 to 30% too narrow, by our tests."], "caution": "The crystal's structure or ground state is in some doubt; see the notes after the results.", "structure": {"origin_choice": 2, "cell": {"a": 10.492}, "sites": [["Y", "16c", 0, 0, 0], ["Zr", "16d", 0.5, 0.5, 0.5], ["O", "8a", 0.125, 0.125, 0.125], ["O", "48f", 0.4099, 0.125, 0.125]], "relaxed_in": "r²SCAN", "starting_structure": "a calculated one from the Materials Project"}, "values": {"refractive_index_at_long_wavelengths": 2.01, "electronic_permittivity": 4.05, "refractive_index_at_589_nm": 2.05, "abbe_number": 40, "onset_of_direct_absorption_at_1_per_μm_eV": 5.2, "onset_above_band_gap_eV": 0.78, "onset_of_direct_absorption_at_10_per_μm_eV": 6.04, "direct_absorption_at_589_nm_per_μm": 0, "efficiency_of_an_ideal_solar_cell_0.5_μm_thick_by_direct_absorption_percent": 0.0}, "ground_state": {"method": "r²SCAN", "program": "dft", "energy_above_hull_meV_per_atom": 55, "magnetic_order": "none"}, "notes_on_the_results": {"notes": ["Every transition is moved up by 1.04 eV, which makes the least direct gap 4.46 eV, as in HSE06. The band gap in HSE06 is 4.41 eV, and without phonons nothing is absorbed between the two.", "The transition across r²SCAN's least direct gap, at Γ, is weak: its Kane energy 2|p|²/m is 0.01 eV, as a mean over polarisations. That is summed over the 3 transitions within about 0.03 eV of the lowest. The first transition at that point whose mean Kane energy is 1 eV or more lies 0.80 eV higher.", "Direct absorption that is under 1 per μm, but can still matter in a thick piece, begins at the least direct gap of 4.46 eV.", "Up to 11 eV, the mean ε₂, smoothed, has peaks of 6.1 at 8.0 eV and 7.5 at 9.3 eV.", "The onsets share the error of HSE06's gap. In our tests on crystals other than halides to which it gave 4 to 6 eV, HSE06 missed 14 measured band gaps by 0.4 eV on average, nearly always too narrow, and 28 edges of absorption by as much, either way.", "The remaining notes are on the crystal's structure and ground state.", "Learned potentials relaxed some other structures of this formula and put them higher, and DFT didn't calculate them, so one may still be lower."]}, "run_times": {"this_property": ["HSE06 single point (22 atoms, 16 k-points): 15 s on 16 vCPUs (AMD EPYC).", "r²SCAN single point with independent-particle optics, 2 runs (22 atoms, 4×4×4 k-mesh): 10 s (1 k-point for the optics, 74 empty bands) and 2.0 min (104 empty bands) on 4 vCPUs (AMD EPYC).", "Together these used 13 vCPU-minutes."]}}